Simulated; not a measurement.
{"formula": "SiO2", "space_group": "C222_1", "property": "elastic stiffness", "method": {"name": "r²SCAN, from the stresses under strains of about 1% with the atoms relaxed, at 0 K", "program": "dft", "known_error": "In our tests of r²SCAN on semiconductors and insulators without moments, the bulk modulus was typically 6% from the measured one (167 crystals), and the shear modulus 4%, mostly too high (57)."}, "notes": ["The constants are the independent ones, in Voigt's notation, with x along a and y in the plane of a and b.", "The first three moduli are a polycrystal's, as Hill's means of Reuss's and Voigt's bounds, and they give the sound speeds and the Debye temperature. The hydrostatic bulk modulus is a single crystal's, in the limit of zero pressure. The minimum conductivity is Cahill's estimate of what vibrations alone would carry in the same solid fully disordered, at high temperature, and isn't the crystal's.", "An elastically stable crystal can still have unstable vibrations.", "The remaining notes are on the crystal's structure and ground state.", "The gap in r²SCAN is typically 20 to 30% too narrow, by our tests."], "caution": "The crystal's structure or ground state is in some doubt; see the notes after the results.", "structure": {"cell": {"a": 4.932, "b": 8.827, "c": 8.202}, "sites": [["Si", "8c", 0.0914, 0.1639, 0.0628], ["O", "4a", 0.1912, 0, 0], ["O", "4b", 0, 0.1544, 0.25], ["O", "8c", 0.1593, 0.2187, 0.549]], "relaxed_in": "r²SCAN", "starting_structure": "a calculated one from the Materials Project"}, "values": {"bulk_modulus_GPa": 20.4, "shear_modulus_GPa": 27.8, "young_modulus_GPa": 57.4, "poisson_ratio": 0.03, "elastically_stable": true, "elastic_constants_GPa": {"C11": 65.9, "C12": -7.0, "C13": -27.6, "C22": 80.2, "C23": 27.0, "C33": 69.6, "C44": 34.7, "C55": 26.6, "C66": 16.0}, "density_g_per_cm3": 2.24, "hydrostatic_bulk_modulus_GPa": 18.6, "bulk_modulus_bounds_GPa": [18.6, 22.3], "shear_modulus_bounds_GPa": [25.2, 30.3], "universal_anisotropy_index": 1.2, "bulk_over_shear_modulus": 0.74, "young_moduli_along_x_y_z_GPa": [54.8, 69.5, 50.8], "linear_compressibilities_along_x_y_z_per_TPa": [24.9, 7.45, 21.4], "longitudinal_sound_speed_km_per_s": 5.07, "transverse_sound_speed_km_per_s": 3.53, "mean_sound_speed_km_per_s": 3.83, "debye_temperature_K": 464, "minimum_lattice_thermal_conductivity_W_per_m_K": 1.1}, "measured": ["Measured on SiO2 (P3121): Debye temperature 567 K (from elastic constants, from Voigt-Reuss-Hill speeds of measured elastic constants).", "Measured on SiO2 (α-quartz, P3121): Debye temperature 558 K (low-temperature limit).", "Measured on SiO2 (amorphous): Debye temperature 495 K (from elastic constants, low-temperature limit).", "Measured on SiO2 (amorphous, vitreous): Poisson's ratio 0.17 (298 K).", "Measured on SiO2 (amorphous): Poisson's ratio 0.17.", "Measured on SiO2 (amorphous, fused silica): Young's modulus 76 GPa (298 K).", "Measured on SiO2 (amorphous, fused silica): Young's modulus 73.1 GPa (298 K).", "Measured on SiO2 (amorphous, fused silica): Young's modulus 69 GPa (fiber).", "Measured on SiO2 (α-quartz): bulk modulus 37.8 GPa (298 K, adiabatic, isotropic average).", "Measured on SiO2 (P42/mnm): bulk modulus 300 GPa (polycrystal, ultrasonic velocities and Archimedes density).", "Measured on SiO2 (amorphous, silica glass): bulk modulus 37 GPa.", "Measured: density 2.26 g/cm³ (α-tridymite).", "Measured: density 2.26 g/cm³ (α-tridymite, natural mineral).", "Measured on SiO2 (phase not stated): longitudinal speed of sound 5.9 km/s (ceramic, density 2.63 g/cm3, plate impact tests).", "Measured on SiO2 (amorphous, fused quartz): longitudinal speed of sound 5968 m/s.", "Measured on SiO2 (amorphous): longitudinal speed of sound 5.96 km/s (typical value for silica optical fibre).", "Measured on SiO2 (C2/c): mean speed of sound 5.042 km/s (measured elastic constants).", "Measured on SiO2 (amorphous, fused quartz): shear modulus 31.2 GPa (298 K).", "Measured on SiO2 (amorphous, fused quartz): shear modulus 31 GPa (293 K).", "Measured on SiO2 (amorphous, glass): shear modulus 31 GPa.", "Measured on SiO2 (amorphous): transverse speed of sound 3.75 km/s (approximate).", "Measured on SiO2 (amorphous): transverse speed of sound 3.76 km/s.", "Measured on SiO2 (P3121): transverse speed of sound 4.09 km/s (295 K, Voigt-Reuss-Hill average of measured elastic constants)."], "ground_state": {"method": "r²SCAN", "program": "dft", "energy_above_hull_meV_per_atom": 9, "magnetic_order": "none"}, "notes_on_the_results": {"notes": ["The remaining notes are on the crystal's structure and ground state.", "The crystal's relaxation moved far from the starting structure.", "The crystal lies 9 meV per atom above another structure of this formula, a measured one (COD 9005017) in space group P3_221."]}, "run_times": {"this_property": ["r²SCAN relaxation in a fixed cell for the elastic constants, 6 runs (12 atoms, 108 k-points): from 10 s (7 steps) to 14 s (6 steps) on 16 vCPUs (AMD EPYC), summing to 75 s.", "r²SCAN relaxation in a fixed cell for the elastic constants (12 atoms, 108 k-points, 1 step): 13 s on 4 vCPUs (AMD EPYC).", "Together these used 21 vCPU-minutes."]}}